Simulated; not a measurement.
{"formula": "KNaNdTaO5", "space_group": "P4/nmm", "property": "point defect", "of": {"defect": "Zr on Nd's site"}, "method": {"name": "HSE06 supercell at one k-point, with the atoms held where r²SCAN left them after a search in PBEsol, and corrected for its size", "program": "VASP 6.6.1, with our DFT code for the band gap and the permittivities, and pydefect 0.10.1 for the correction"}, "notes": ["Charges from +1 to −1 were calculated, in a supercell of 72 atoms whose images lie 11.5 Å apart. There, at one mean-value k-point, away from Γ, VASP relaxed eleven defect structures with PBEsol, and then, with r²SCAN, the best at each charge that the defect held. A relaxation stops, often at its first step in the second functional, once it is predicted to gain under 4 meV more in the first or 8 meV in the second, and that gain is counted. One that runs out of steps may have up to 50 meV left. The size correction (after Kumagai and Oba) uses a static permittivity of 11.9 to 12.9 by axis.", "Where Zr has a partly filled d or f shell, its levels are less sure, since its structures and spins come from semilocal functionals, and a hybrid too can misplace such a shell.", "Only the nearest neighbours are listed, so longer bonds may be left out.", "In such a compound of Ta, HSE06's gap may be too wide as well as too narrow, and the levels' depths err with it.", "The remaining notes are on the crystal's structure and ground state.", "Nd is calculated as trivalent, with its 4f electrons held in the core, so their moment and levels are left out. Its PAW file is pslibrary's, regenerated with an added f projector that was set by agreement with VASP.", "The gap in r²SCAN is usually too narrow, but the 4f levels that are left out, above all Pr's and Tb's, can really lie inside a wide gap, and make the real one narrower still.", "The ground state's values with spin–orbit coupling are our DFT code's without it, plus the changes that VASP finds in r²SCAN, since our DFT code can't add it with our PAW files that hold 4f electrons in the core."], "caution": "Some of these results are doubtful; see the notes after them.", "structure": {"origin_choice": 2, "cell": {"a": 5.742, "c": 8.246}, "sites": [["K", "2a", 0.75, 0.25, 0], ["Na", "2c", 0.25, 0.25, 0.2409], ["Nd", "2b", 0.75, 0.25, 0.5], ["Ta", "2c", 0.25, 0.25, 0.7431], ["O", "2c", 0.25, 0.25, 0.9664], ["O", "8j", 0.0201, 0.0201, 0.6726]], "relaxed_in": "r²SCAN", "starting_structure": "a calculated one from the Materials Project"}, "values": {"host_band_gap_eV": 4.97, "stable_charges": null, "transition_levels": [{"charges": "+1/0", "above_valence_band_eV": null, "below_conduction_band_eV": null}, {"charges": "0/-1", "above_valence_band_eV": null, "below_conduction_band_eV": null}]}, "ground_state": {"method": "r²SCAN", "program": "our DFT code", "energy_above_hull_meV_per_atom": 0, "magnetic_order_without_4f_moments": "none"}, "notes_on_the_results": {"notes": ["VASP then ran HSE06 on four of the defect's structures and on the perfect cell, with the atoms held. Those are the states that were stable in r²SCAN or might become so, with any other spin that lay lowest in PBEsol but that neither of the two could hold, and the hybrid hasn't tested any other charge. The valence-band top is the perfect cell's highest level, moved by r²SCAN's step from its k-point to the true top, and the gap of 5.0 eV is HSE06's by our DFT code. These values leave out spin–orbit coupling, which hardly changes the ground state's gap. The 4f electrons of Nd are held in the core, so any band edge, level or trapping that they would bring is left out.", "As the Fermi level rises through the gap, the defect's charge seems to go from +1 to 0, then −1. (+1/0) isn't settled: at a charge of 0, the study in r²SCAN, with self-interaction taken out, traps its electron, and the hybrid binds it less than that study does, and by under 0.6 eV if at all, on a structure from that study. Whatever that state's energy, the charges +1 and −1 cross 4.67 eV above the valence-band top and 0.30 eV below the conduction-band bottom, so the donor level is at least that deep. (0/−1) isn't settled: at a charge of 0, the study in r²SCAN, with self-interaction taken out, traps its electron, and the hybrid binds it less than that study does, and by under 0.6 eV if at all, on a structure from that study. The charge of −1 may not be stable at all, since the state at a charge of 0 may lie lower.", "Counting from the valence-band top, the study from r²SCAN's energies, in the same gap, has (+1/0) at 4.03 eV. That study's energy at a charge of 0 isn't plain r²SCAN's, whose self-interaction tends to spread a carrier. The trapped electron's energy is taken from its orbital, as calculated in the same structure without that carrier.", "At a charge of +1, it has 8 O at 2.28 to 2.34 Å, where Nd had 8 O at 2.48 Å. At a charge of −1, it has 6 O at 2.15 to 2.34 Å, where Nd had 8 O at 2.48 Å (of which 2 O are now 3.46 to 3.57 Å away), and lies 0.7 Å off the site.", "With self-interaction taken out, the study in r²SCAN traps an electron 0.94 eV from the conduction-band bottom, at a charge of 0. Methods can differ by half an eV or more on such a carrier, even on one structure.", "These further numbers aren't settled. A state at a charge of 0 isn't counted, since a carrier is bound less than in r²SCAN with its self-interaction taken out. If it is counted, then by HSE06's own states, at +1, 0 and −1, (+1/0) lies 0.50 eV below the conduction-band bottom, and (0/−1) lies 0.11 eV below the conduction-band bottom.", "No starting structure put a second electron into the first one's distortion, so a state with two may lie lower than any here, which would deepen its level or add one."], "on_the_method": {"known_error": "Twenty donors' levels were 0.13 eV from measured ones on average, but the eight deeper than 0.1 eV were 0.3 off and the worst 1.2."}}, "run_times": {"this_property": ["Our DFT code, r²SCAN single point (18 atoms, 36 k-points): 5 s on 4 vCPUs (AMD EPYC).", "Our DFT code, HSE06 single point (18 atoms, 32 k-points): 19 s on 16 vCPUs (AMD EPYC).", "Our DFT code, r²SCAN single point with band energies (18 atoms, 64 k-points, bands at 4 k-points): 15 s on 4 vCPUs (Intel Xeon).", "Our DFT code, r²SCAN DFPT Γ-point phonons, permittivity and Born charges with their ground state (18 atoms, 36 k-points): 2.6 min on 16 vCPUs (AMD EPYC).", "pydefect, finite-size charge corrections, 17 runs: 2 to 4 s each on 4 vCPUs, summing to 55 s.", "Its runs, timed or not, include those on the perfect crystal, and the semilocal search for the defect's structures."]}}